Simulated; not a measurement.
{"formula": "CsDyZnSe3", "space_group": "Cmcm", "property": "surface energy and band edges", "of": {"face": "(0 1 1)", "termination": "Zn, with Se at 0.85 Å, Se at 1.02 Å, Se at 2.06 Å and Cs at 2.52 Å beneath it as cut"}, "method": {"name": "r²SCAN+rVV10 on a slab, with HSE06 for the band edges that are marked so", "program": "our DFT code", "known_error": "In our tests on ten faces, ionisation energies were on average 0.4 eV off in HSE06 and 0.8 in r²SCAN, and up to 1.1 and 1.7 too low (MgO), and seven faces' affinities 0.3 and 0.4 eV off on average, and up to 0.9 and 1.2; the surface energy is untested."}, "notes": ["The band edges are the crystal's own, and leave out the face's states in the gap.", "The cut isn't flat, but goes round some atoms.", "The cut breaks 7.6 Cs–Se (3.67 to 3.87 Å), 2.5 Dy–Se (2.85 Å) and 2.5 Zn–Se (2.43 Å) bonds per nm², for the two new faces together.", "The band edges leave out the 4f levels of Dy, which may really lie in the gap and set the ionisation energy or the affinity.", "The slab is bare and stoichiometric. A learned potential (PET-OMat) chose its cut and starting positions, from which r²SCAN+rVV10 relaxed it, with its middle held. A reconstruction may have been missed.", "The remaining notes are on the crystal's structure and ground state.", "Dy is calculated as trivalent, with its 4f electrons held in the core, so their moment and levels are left out. Its PAW file is pslibrary's, regenerated with an added f projector that was set by agreement with VASP.", "The gap in r²SCAN+rVV10 is usually too narrow, but the 4f levels that are left out, above all Pr's and Tb's, can really lie inside a wide gap, and make the real one narrower still."], "structure": {"cell": {"a": 4.119, "b": 15.79, "c": 10.877}, "sites": [["Cs", "4c", 0, 0.259, 0.25], ["Dy", "4a", 0, 0, 0], ["Zn", "4c", 0, 0.5407, 0.25], ["Se", "4c", 0, 0.9459, 0.25], ["Se", "8f", 0, 0.3809, 0.5582]], "relaxed_in": "r²SCAN+rVV10", "starting_structure": "a measured one from the Crystallography Open Database", "slab": {"atoms": 60, "thickness_A": 22.4, "surface_cell": {"a": 4.12, "b": 19.17, "gamma": 90.0}}}, "values": {"surface_energy_J_per_m2": 0.51, "ionisation_energy_eV": 5.37, "electron_affinity_eV": 2.85, "ionisation_energy_hse06_eV": 5.63, "electron_affinity_hse06_eV": 2.62, "gap_at_face_eV": 2.4, "filled_surface_states_above_valence_top_eV": 0.12, "tensile_surface_stress_averaged_over_directions_N_per_m": 0.3, "outer_atoms_move_out_from_slab_middle_A": {"Zn": -0.35}}, "ground_state": {"method": "r²SCAN+rVV10", "program": "our DFT code", "energy_above_hull_meV_per_atom": 0, "magnetic_order_without_4f_moments": "none"}, "run_times": {"this_property": ["The learned potential PET-OMat, first guess at the structure, which DFT may not use (12 atoms): 6 s on 4 vCPUs (AMD EPYC).", "The learned potential PET-OMat, screening and relaxations of candidate slabs, 3 runs (at most 128 atoms): from 43 s (1 face) to 5.0 min (14 faces) on 16 vCPUs, summing to 6.5 min.", "Our DFT code, r²SCAN+rVV10 relaxation in a fixed cell, 8 runs (cell with vacuum): from 19 s (24 atoms, 8 k-points, 6 steps) to 1.9 min (72 atoms, 4 k-points, 5 steps) on 16 vCPUs, summing to 7.0 min.", "Our DFT code, r²SCAN+rVV10 single point, 7 runs: from 22 s (12 atoms, 40 k-points) to 81 s (24 atoms, 10 k-points, cell with vacuum) on 4 vCPUs (Intel Xeon), summing to 5.2 min.", "Our DFT code, r²SCAN+rVV10 single point, 8 runs (cell with vacuum): from 24 s (36 atoms, 10 k-points) to 2.5 min (72 atoms, 4 k-points) on 16 vCPUs (Intel Xeon), summing to 6.5 min.", "Our DFT code, r²SCAN+rVV10 single point with band energies, 4 runs (cell with vacuum): from 77 s (36 atoms, 10 k-points, bands at 21 k-points) to 3.6 min (60 atoms, 10 k-points, bands at 15 k-points) on 16 vCPUs (Intel Xeon), summing to 9.7 min.", "Our DFT code, r²SCAN+rVV10 single point with band energies, 2 runs (12 atoms, bands at 1 k-point): 20 s (24 k-points) and 26 s (48 k-points) on 4 vCPUs (Intel Xeon).", "Our DFT code, HSE06 single point with band energies (12 atoms, 48 k-points, bands at 1 k-point): 2.6 min on 16 vCPUs (AMD EPYC).", "Our DFT code, HSE06 single point, 3 runs (cell with vacuum): from 11 min (24 atoms, 6 k-points) to 76 min (36 atoms, 3 k-points) on 16 vCPUs (Intel Xeon), summing to 99 min.", "Our DFT code, HSE06 single point (48 atoms, 4 k-points, cell with vacuum): 4.3 h on 32 vCPUs (Intel Xeon).", "Together these used 172 vCPU-hours.", "These runs were for 4 cuts of its faces together."]}}